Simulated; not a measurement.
{"formula": "Y6As2P3Te", "space_group": "C2/m", "property": "electric field gradients and quadrupole couplings", "method": {"name": "r²SCAN", "program": "dft", "known_error": "In our tests on 74 crystals, 83 quadrupole couplings of various elements lay typically 10% from the measured ones, and within 25% four times in five, though small ones can be far off."}, "notes": ["The gradients are for atoms at rest. Vzz is the tensor's principal value of largest size. A coupling is the size of eQVzz/h, for the isotope's tabulated quadrupole moment Q (Stone, IAEA, INDC(NDS)-0833, 2021). A site's number counts its element's sites in the structure's order.", "Spin–orbit coupling is left out, which can move the gradients at and beside Te. In our tests it moved some heavy elements' by next to nothing, and Bi's in Bi₂Se₃ by over half."], "caution": "Some of these results are doubtful; see the notes after them.", "structure": {"cell": {"a": 17.909, "b": 4.094, "c": 8.242, "beta": 103.46}, "sites": [["Y", "4i", 0.1667, 0, 0.0863], ["Y", "4i", 0.1753, 0, 0.5848], ["Y", "4i", 0.4989, 0, 0.7724], ["As", "4i", 0.3337, 0, 0.1674], ["P", "2a", 0, 0, 0], ["P", "4i", 0.3353, 0, 0.6671], ["Te", "2c", 0, 0, 0.5]], "relaxed_in": "r²SCAN", "starting_structure": "a calculated one from the Alexandria database"}, "values": {"sites": {"Y1": {"Vzz_1e21_V_per_m2": 0.22, "asymmetry": 0.04}, "Y2": {"Vzz_1e21_V_per_m2": 1.1, "asymmetry": 0.04}, "Y3": {"Vzz_1e21_V_per_m2": -1.39, "asymmetry": 0.38}, "As": {"Vzz_1e21_V_per_m2": -0.43, "asymmetry": 0.92, "Vzz_axis": "along b", "isotope": "75As", "quadrupole_coupling_size_MHz": 3.26, "highest_NQR_line_MHz": 1.85}, "P1": {"Vzz_1e21_V_per_m2": 1.19, "asymmetry": 0.08}, "P2": {"Vzz_1e21_V_per_m2": -0.69, "asymmetry": 0.13}, "Te": {"Vzz_1e21_V_per_m2": 1.65, "asymmetry": 0.71}}}, "ground_state": {"method": "r²SCAN", "program": "dft", "energy_above_hull_meV_per_atom": 13, "magnetic_order": "none"}, "notes_on_the_results": {"notes": ["At As, a coarser mesh of k-points changes the gradient by 6%.", "By Löwdin's projections, As's p orbital along the axis of Vzz holds 1.37 electrons, and the two across it 1.37 each on average. These counts move charge from anions to cations, so they compare only between sites with like neighbours, and to about 0.03 electron. In our tests an imbalance of under 0.2 electron followed the gradient poorly.", "At Y1, Y2, Y3, P1, P2 and Te, a coarser mesh of k-points may change the gradient by up to a quarter, or by 0.04 × 10²¹ V/m² where it is small.", "Where the asymmetry is near 1, Vzz's sign and axis say little."]}, "run_times": {"this_property": ["r²SCAN single point with electric field gradients, 2 runs (12 atoms): 13 s (288 k-points) and 22 s (756 k-points) on 16 vCPUs (AMD EPYC).", "r²SCAN single point (12 atoms, 288 k-points): 18 s on 16 vCPUs (AMD EPYC).", "Together these used 14 vCPU-minutes."]}}